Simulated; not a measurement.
{"formula": "Ba7SrPd3", "space_group": "Cm", "property": "surface energy and work function", "of": {"face": "(1 1 0)", "terminations": ["Pd, with BaSr at 1.56 Å beneath it as cut", "2 Ba, with 2 Ba at 0.48 Å and 2 Pd at 1.95 Å beneath it as cut"]}, "method": {"name": "r²SCAN+rVV10 on a slab", "program": "dft", "known_error": "In our r²SCAN tests, work functions were 0.2 eV too low on average and up to 0.7 (37 faces of 16 crystals), and five elements' mean surface energies within 21% of measurement; compounds' are untested."}, "notes": ["The surface stress is rough: in our test on one face of a metal, it went from 0.8 to 1.9 N/m with the mesh and the thickness.", "Layers, chains or molecules can stay where the learned potential left them, with forces under the limit, so the outer atoms' moves are unsure.", "The cut breaks 3.9 Ba–Pd (3.12 to 3.16 Å) bonds per nm², for the two new faces together.", "The slab's two sides differ, so its energy and stress are their means, and any pair of numbers is in the order of the terminations.", "The slab is bare and stoichiometric. A learned potential (PET-OMat) chose its cut and starting positions, from which r²SCAN+rVV10 relaxed it, with its middle held. A reconstruction may have been missed, and no other thickness was tried."], "values": {"mean_surface_energy_J_per_m2": 0.48, "work_function_eV": [2.97, 2.44], "mean_tensile_surface_stress_averaged_over_directions_N_per_m": 0.0, "outer_atoms_move_out_from_slab_middle_A": [{"Pd": -0.3}, {"Ba": -0.06}]}, "structure": {"cell": {"a": 14.95, "b": 9.043, "c": 10.782, "beta": 133.63}, "sites": [["Ba", "2a", 0, 0, 0], ["Ba", "2a", 0.0715, 0, 0.6712], ["Ba", "2a", 0.5012, 0, 0.994], ["Ba", "4b", 0.253, 0.2445, 0.5054], ["Ba", "4b", 0.3178, 0.2429, 0.1626], ["Sr", "2a", 0.5618, 0, 0.6641], ["Pd", "2a", 0.2848, 0, 0.334], ["Pd", "4b", 0.0355, 0.2501, 0.8324]], "relaxed_in": "r²SCAN+rVV10", "starting_structure": "a calculated one from the Alexandria database", "slab": {"atoms": 22, "thickness_A": 13.9, "surface_cell": {"a": 8.74, "b": 9.02, "gamma": 74.8}}}, "ground_state": {"method": "r²SCAN+rVV10", "program": "dft", "energy_above_hull_meV_per_atom": 8, "magnetic_order": "none"}, "notes_on_the_results": {"notes": ["Another cut of this face gives 0.48 J/m², as the mean of its two sides."]}, "run_times": {"this_property": ["The learned potential PET-OMat, first guess at the structure, which DFT may not use (11 atoms): 10 s on 4 vCPUs (AMD EPYC).", "The learned potential PET-OMat, screening and relaxations of candidate slabs, 3 runs (at most 112 atoms): from 54 s (1 face) to 1.9 min (14 faces) on 16 vCPUs, summing to 4.0 min.", "r²SCAN+rVV10 relaxation in a fixed cell, 5 runs (22 atoms, cell with vacuum): from 58 s (16 k-points, 4 steps) to 2.3 min (20 k-points, 5 steps) on 16 vCPUs (Intel Xeon), summing to 9.1 min.", "r²SCAN+rVV10 single point, 8 runs: from 24 s (11 atoms, 324 k-points) to 2.4 min (11 atoms, 420 k-points) on 16 vCPUs, summing to 12 min.", "Together these used 6.6 vCPU-hours.", "These runs were for 5 cuts of its faces together."]}}